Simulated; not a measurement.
{"property": "binding energies and charge levels of a defect pair", "host": "bixbyite Sc₂O₃", "formula": "Sc2O3", "space_group": "Ia-3", "defect": "F on a site of O next to a vacancy of O", "symbol": "F_O–v_O", "method": "The defects' values and the gaps are calculated by DFT, and not measured. The main ones are the hybrid HSE06's, with PBE0's and r²SCAN's beside them where those were obtained. The program is the DFT code, a plane-wave PAW code, at 420 eV, with one mean-value k-point in each supercell. In every functional the cell is held at r²SCAN's lattice, and the host's sites and the distances between them are r²SCAN's. At each charge r²SCAN relaxed many starts in the small cell (sites, bonds made or broken, spins and random moves), and the best of those in the main cell. HSE06 then relaxed the best few at the charges that might be stable, with further starts where a carrier might settle on one atom. PBE0, whose gap is wider, relaxed HSE06's lowest states again. Charged cells have Kumagai and Oba's correction (Phys. Rev. B 89, 195205), by our own code, with the static permittivity. Band edges are the perfect crystal's in the same functional, a hybrid's from a coarse mesh plus r²SCAN's change to a fine one, and they aren't shifted to the measured gap. As a check of the size, r²SCAN's lowest structures were relaxed again in the large cell. There is no spin–orbit coupling, dispersion term or vibrational energy. Each run's spin is collinear and fixed. Open shells with no net spin were tried only on dangling bonds in a covalent crystal, or where some moments had turned over by themselves. Holes on separate anions were mostly tried only with parallel spins, so their net spin is undecided.", "known_error": "Against 60 measured levels of pairs, most of them in Si and none a deep one in an oxide, this method's HSE06 missed by 0.09 eV on average and by at most 0.42, so close levels or spins may be in the wrong order, and 14 of the 60 came out metastable or at or beyond a band's edge. Against 18 measured binding energies HSE06 missed by 0.21 eV on average and by at most 0.74, nearly always binding too strongly. Other functionals' values weren't checked against measurements. Levels in wide-gap oxides and nitrides are probably less sure, since they move with the share of exact exchange. The large cell moved about 95% of r²SCAN's levels and bindings by 0.09 eV or less, though it tends to move a layered host's further. Searching 61 defects again, with three times the random moves, found a lower state in HSE06 for 5 of them, by 0.2 to 0.5 eV, and at 7 of 183 stable charges.", "definitions": "The two parts are nearest neighbours of their kinds of site, and an interstitial lies beside its partner or on an atom beside it. A binding energy is the separate parts' energy less the pair's, so it's positive where they attract. At a fixed charge the parts share it in the cheapest way that their counted states allow, which may leave a hole (h⁺) or an electron (e⁻) to the crystal. At a given Fermi level each has its own stable charge, and electrons come and go at that level. A neutral defect is the lowest of its neutral state and its charged ones with their carriers given to the crystal, at the band's edge or self-trapped. Each charge has the lowest sites, shape and spin that were found for it, so a level may join states on unlike sites. Levels are thermodynamic. Stable charges, structures and unlabelled values are HSE06's. A level at or just beyond an edge is of a localised state, and may lie inside the real gap, above all where HSE06's is too narrow. Another functional's values are for the same charges, from its own valence band, and may lie outside its own gap. They're left out where no such state was obtained in it, or its lowest isn't counted. A state isn't counted if a carrier has over 30% of its weight spread on the far half of the atoms, so shallow, hydrogen-like levels are missing, and such a donor or acceptor shows as charged across the gap. Nor is one in which the host breaks down at an extreme charge, by joining its anions with more holes than the parts bring or by further atoms leaving their sites, though most that have a milder charge's shape do count, as do most pairs with v_O at +2. Such states weren't searched in full. A state's energy is its cell's less the perfect cell's, with its electrons exchanged at the valence band's top and no reservoir for its atoms. Its nearest atoms are in Å from its middle. An atom's moment is the spin in its share of the cell, which can be a neighbour's dangling bond's. A small v is a vacancy.", "band_gap_eV": {"HSE06": 5.7, "PBE0": 6.45, "r2SCAN": 4.44}, "binding_energies": {"at_fixed_charge": [{"reaction": "F_O(+1) + v_O(+2) → F_O–v_O(+3)", "binding_eV": {"HSE06": -0.43, "PBE0": -0.43, "r2SCAN": -0.41, "r2SCAN_in_the_large_cell": -0.38}}, {"reaction": "F_O(+1) + v_O(+1) → F_O–v_O(+2)", "binding_eV": {"HSE06": -0.22, "PBE0": -0.22, "r2SCAN": -0.21, "r2SCAN_in_the_large_cell": -0.19}}, {"reaction": "F_O(+1) + v_O(0) → F_O–v_O(+1)", "binding_eV": {"HSE06": 0.02, "PBE0": 0.02, "r2SCAN": 0.02, "r2SCAN_in_the_large_cell": 0.03}}, {"reaction": "F_O(0) + v_O(0) → F_O–v_O(0)", "binding_eV": {"HSE06": 0.23, "PBE0": 0.23, "r2SCAN": 0.25, "r2SCAN_in_the_large_cell": 0.26}}, {"reaction": "F_O(-1) + v_O(0) → F_O–v_O(-1)", "binding_eV": {"HSE06": 0.18, "PBE0": 0.17, "r2SCAN": 0.21, "r2SCAN_in_the_large_cell": 0.2}}, {"reaction": "F_O(-1) + v_O(-1) + e⁻ → F_O–v_O(-3)", "binding_eV": {"HSE06": 0.0}}], "by_fermi_level_in_HSE06": [{"fermi_level": "the host's own trapped hole's", "reaction": "F_O(+1) + v_O(+2) → F_O–v_O(+3)", "binding_eV": {"HSE06": -0.43}}, {"fermi_level": "mid-gap", "reaction": "F_O(+1) + v_O(+2) → F_O–v_O(+3)", "binding_eV": {"HSE06": -0.43}}, {"fermi_level": "the conduction band's bottom", "reaction": "F_O(-1) + v_O(-1) + e⁻ → F_O–v_O(-3)", "binding_eV": {"HSE06": 0.0}}], "between_neutral_defects_in_HSE06": {"binding_eV": {"HSE06": 0.23}, "with_their_carriers_in_the_crystal": []}, "further_apart_in_r2SCAN": {"charge": 3, "about": "Some pairings beyond nearest neighbours, on the nearest pair's kinds of site, each relaxed once at its spin, with no search. A negative energy means that it's bound more strongly.", "pairings": [{"sites_apart_Å": 3.64, "energy_above_the_nearest_pair_eV": {"r2SCAN": 0.06}}, {"sites_apart_Å": 3.99, "energy_above_the_nearest_pair_eV": {"r2SCAN": 0.37}}, {"sites_apart_Å": 4.2, "energy_above_the_nearest_pair_eV": {"r2SCAN": 0.33}}, {"sites_apart_Å": 4.24, "energy_above_the_nearest_pair_eV": {"r2SCAN": 0.43}}, {"sites_apart_Å": 4.34, "energy_above_the_nearest_pair_eV": {"r2SCAN": -0.04}}, {"sites_apart_Å": 4.34, "energy_above_the_nearest_pair_eV": {"r2SCAN": -0.01}}, {"sites_apart_Å": 4.48, "energy_above_the_nearest_pair_eV": {"r2SCAN": -0.11}}]}}, "stable_charges_in_HSE06": [3, 2, 1, 0, -1, -3], "charge_transition_levels": [{"transition": "(+3/+2)", "above_valence_band_eV": {"HSE06": 3.23, "PBE0": 3.6, "r2SCAN": 2.45, "r2SCAN_in_the_large_cell": 2.51}, "below_conduction_band_in_HSE06_eV": 2.47}, {"transition": "(+2/+1)", "above_valence_band_eV": {"HSE06": 3.98, "PBE0": 4.35, "r2SCAN": 3.25, "r2SCAN_in_the_large_cell": 3.27}, "below_conduction_band_in_HSE06_eV": 1.72}, {"transition": "(+1/0)", "above_valence_band_eV": {"HSE06": 5.07, "PBE0": 5.46, "r2SCAN": 4.19, "r2SCAN_in_the_large_cell": 4.2}, "below_conduction_band_in_HSE06_eV": 0.63}, {"transition": "(0/-1)", "above_valence_band_eV": {"HSE06": 5.44, "PBE0": 5.83, "r2SCAN": 4.59, "r2SCAN_in_the_large_cell": 4.6}, "below_conduction_band_in_HSE06_eV": 0.26}, {"transition": "(-1/-3)", "above_valence_band_eV": {"HSE06": 5.66, "PBE0": 6.06, "r2SCAN": 4.81, "r2SCAN_in_the_large_cell": 4.84}, "below_conduction_band_in_HSE06_eV": 0.03}], "levels_of_metastable_charges_between": [{"transition": "(-2/-3)", "above_valence_band_eV": {"HSE06": 5.56, "r2SCAN": 4.74}, "below_conduction_band_in_HSE06_eV": 0.14}], "parts_alone": {"F_O": {"stable_charges_in_HSE06": [1, 0, -1], "charge_transition_levels": [{"transition": "(+1/0)", "above_valence_band_eV": {"HSE06": 5.28, "PBE0": 5.67, "r2SCAN": 4.42, "r2SCAN_in_the_large_cell": 4.43}, "below_conduction_band_in_HSE06_eV": 0.42}, {"transition": "(0/-1)", "above_valence_band_eV": {"HSE06": 5.38, "PBE0": 5.77, "r2SCAN": 4.56, "r2SCAN_in_the_large_cell": 4.55}, "below_conduction_band_in_HSE06_eV": 0.32}]}, "v_O": {"stable_charges_in_HSE06": [2, 1, 0, -1], "charge_transition_levels": [{"transition": "(+2/+1)", "above_valence_band_eV": {"HSE06": 3.44, "PBE0": 3.81, "r2SCAN": 2.65, "r2SCAN_in_the_large_cell": 2.69}, "below_conduction_band_in_HSE06_eV": 2.26}, {"transition": "(+1/0)", "above_valence_band_eV": {"HSE06": 4.22, "PBE0": 4.6, "r2SCAN": 3.48, "r2SCAN_in_the_large_cell": 3.49}, "below_conduction_band_in_HSE06_eV": 1.48}, {"transition": "(0/-1)", "above_valence_band_eV": {"HSE06": 5.45, "PBE0": 5.85, "r2SCAN": 4.54, "r2SCAN_in_the_large_cell": 4.53}, "below_conduction_band_in_HSE06_eV": 0.24}], "levels_at_or_just_beyond_an_edge_in_HSE06": [{"transition": "(-1/-2)", "above_valence_band_eV": {"HSE06": 5.73, "PBE0": 6.13, "r2SCAN": 4.87, "r2SCAN_in_the_large_cell": 4.86}, "below_conduction_band_in_HSE06_eV": -0.04, "below_conduction_band_in_PBE0_eV": 0.33}]}}, "states": [{"method": "HSE06", "charge": 3, "stable_for_fermi_levels_eV": [0.0, 3.23], "net_spin_μB": 0, "structure": "One F lies on a 4-fold site of O, with 4 Sc at 2.20 to 2.32 Å and 5 O at 2.69 to 2.74 Å. A 4-fold site of O is empty, 3.49 Å from the F.", "energy_eV": {"HSE06": 319.708}, "of_which_Kumagai_Oba_correction_eV": 0.776, "nearest_atoms": ["F 0.16 -1.33 -1.11", "Sc 1.81 -2.28 0.00", "Sc -1.29 0.25 -0.55", "Sc -1.16 -2.27 -2.63", "Sc 1.43 -0.04 -2.55", "Sc 1.13 2.85 -0.13", "Sc -1.18 2.89 2.55", "Sc 1.58 0.53 2.59", "O 0.29 1.35 -1.29", "O 2.37 1.71 1.07", "O 0.23 1.76 3.60", "O 0.28 3.91 1.44", "O -1.90 -0.64 1.10", "O 2.80 -0.82 -1.21", "O -0.15 -0.79 -3.74", "O -2.47 -0.91 -1.61", "O 0.21 -3.11 0.98"], "next_state_found": {"method": "HSE06", "higher_by_eV": {"HSE06": 0.03}, "net_spin_μB": 0, "structure": "One F lies on a 4-fold site of O, with 4 Sc at 2.19 to 2.30 Å and 5 O at 2.65 to 2.76 Å. A 4-fold site of O is empty, 3.15 Å from the F."}}, {"method": "HSE06", "charge": 2, "stable_for_fermi_levels_eV": [3.23, 3.98], "net_spin_μB": 1, "structure": "One F lies on a 4-fold site of O, with 4 Sc at 2.19 to 2.31 Å and 5 O at 2.69 to 2.75 Å. A 4-fold site of O is empty, 3.46 Å from the F. Its largest moments, in μB, are 0.22 on Sc, 0.18 on Sc, 0.18 on Sc and 0.14 on Sc.", "energy_eV": {"HSE06": 322.934}, "of_which_Kumagai_Oba_correction_eV": 0.316, "nearest_atoms": ["F 0.16 -1.32 -1.11", "Sc -1.24 0.30 -0.46", "Sc 1.80 -2.27 0.00", "Sc -1.18 -2.25 -2.62", "Sc -1.15 2.80 2.47", "Sc 1.07 2.78 -0.10", "Sc 1.47 0.56 2.50", "Sc 1.41 -0.05 -2.57", "O 0.27 1.35 -1.44", "O 2.44 1.74 1.04", "O 0.20 1.77 3.69", "O 0.28 3.94 1.44", "O 2.80 -0.82 -1.22", "O -2.45 -0.90 -1.59", "O -0.15 -0.81 -3.76", "O 0.21 -3.12 0.98", "O -2.00 -0.75 1.09"], "next_state_found": {"method": "HSE06", "higher_by_eV": {"HSE06": 0.15}, "net_spin_μB": 1, "structure": "One F lies on a 4-fold site of O, with 4 Sc at 2.21 to 2.36 Å and 4 O at 2.71 to 2.76 Å. A 4-fold site of O is empty, 2.66 Å from the F. Its largest moments, in μB, are 0.20 on Sc, 0.18 on Sc, 0.18 on Sc and 0.15 on Sc."}}, {"method": "HSE06", "charge": 1, "stable_for_fermi_levels_eV": [3.98, 5.07], "net_spin_μB": 0, "structure": "One F lies on a 4-fold site of O, with 4 Sc at 2.18 to 2.30 Å and 5 O at 2.68 to 2.76 Å. A 4-fold site of O is empty, 3.46 Å from the F.", "energy_eV": {"HSE06": 326.911}, "of_which_Kumagai_Oba_correction_eV": 0.054, "nearest_atoms": ["F -1.32 1.11 -0.17", "Sc 0.35 0.38 1.20", "Sc 2.74 -2.42 1.13", "Sc 0.57 -2.43 -1.39", "Sc -2.26 -0.01 -1.79", "Sc 2.73 0.06 -1.02", "Sc -2.24 2.61 1.19", "Sc -0.05 2.57 -1.40", "O 1.36 1.51 -0.26", "O -0.82 1.22 -2.80", "O 1.77 -3.74 -0.19", "O -0.90 1.58 2.45", "O 1.76 -1.02 -2.49", "O 3.97 -1.45 -0.28", "O -0.81 3.77 0.16", "O -3.12 -0.98 -0.20", "O -0.80 -1.09 2.04"], "next_state_found": {"method": "HSE06", "higher_by_eV": {"HSE06": 0.04}, "net_spin_μB": 0, "structure": "One F lies on a 4-fold site of O, with 4 Sc at 2.17 to 2.29 Å and 4 O at 2.67 to 2.74 Å. A 4-fold site of O is empty, 2.80 Å from the F."}}, {"method": "HSE06", "charge": 0, "stable_for_fermi_levels_eV": [5.07, 5.44], "net_spin_μB": 1, "structure": "One F lies on a 4-fold site of O, with 4 Sc at 2.15 to 2.45 Å and 5 O at 2.66 to 2.78 Å. A 4-fold site of O is empty, 3.23 Å from the F. Its largest moments, in μB, are 0.39 on Sc.", "energy_eV": {"HSE06": 331.979}, "of_which_Kumagai_Oba_correction_eV": 0, "nearest_atoms": ["F -0.27 1.12 -1.13", "Sc 1.46 0.26 0.37", "Sc 1.06 -2.38 2.64", "Sc -1.12 -2.41 0.16", "Sc -1.18 -0.02 -2.71", "Sc -1.12 0.05 2.30", "Sc -1.15 2.57 0.27", "Sc 1.04 2.55 -2.30", "O 0.27 1.21 -3.73", "O -0.17 -3.73 1.47", "O 0.20 1.52 1.53", "O -0.18 -1.03 3.80", "O -2.39 -1.46 1.55", "O 0.27 3.76 -0.75", "O 2.46 1.54 -1.18", "O -2.07 -0.99 -1.15", "O 2.41 -1.14 -0.80"], "next_state_found": {"method": "HSE06", "higher_by_eV": {"HSE06": 0.05}, "net_spin_μB": 1, "structure": "One F lies on a 4-fold site of O, with 4 Sc at 2.15 to 2.46 Å and 5 O at 2.67 to 2.77 Å. A 4-fold site of O is empty, 3.54 Å from the F. Its largest moments, in μB, are 0.36 on Sc and 0.15 on Sc."}}, {"method": "HSE06", "charge": -1, "stable_for_fermi_levels_eV": [5.44, 5.66], "net_spin_μB": 0, "structure": "One F lies on a 4-fold site of O, with 4 Sc at 2.14 to 2.59 Å and 4 O at 2.66 to 2.77 Å. A 4-fold site of O is empty, 3.57 Å from the F.", "energy_eV": {"HSE06": 337.417}, "of_which_Kumagai_Oba_correction_eV": 0.119, "nearest_atoms": ["F -1.36 1.14 -0.19", "Sc 0.51 0.22 1.35", "Sc 2.66 -2.33 1.25", "Sc -2.23 -0.03 -1.76", "Sc 0.61 -2.45 -1.34", "Sc 2.75 0.03 -0.99", "Sc -2.18 2.57 1.21", "Sc 0.00 2.52 -1.35", "O 1.40 1.47 -0.21", "O -0.78 1.19 -2.79", "O 1.78 -3.77 -0.16", "O 4.01 -1.46 -0.25", "O -0.77 3.75 0.19", "O 1.80 -1.04 -2.50", "O -0.84 1.55 2.49", "O -3.11 -1.01 -0.20", "O -0.93 -1.09 1.98"], "next_state_found": {"method": "HSE06", "higher_by_eV": {"HSE06": 0.16}, "net_spin_μB": 0, "structure": "One F lies on a 4-fold site of O, with 4 Sc at 2.11 to 2.34 Å and 3 O at 2.62 to 2.71 Å. A 4-fold site of O is empty, 3.66 Å from the F."}}, {"method": "HSE06", "charge": -2, "stable_for_fermi_levels_eV": null, "net_spin_μB": 1, "structure": "One F lies on a 4-fold site of O, with 4 Sc at 2.14 to 2.59 Å and 4 O at 2.68 to 2.77 Å. A 4-fold site of O is empty, 3.27 Å from the F. Its largest moments, in μB, are 0.19 on Sc.", "energy_eV": {"HSE06": 343.191}, "of_which_Kumagai_Oba_correction_eV": 0.382}, {"method": "HSE06", "charge": -3, "stable_for_fermi_levels_eV": [5.66, 5.7], "net_spin_μB": 0, "structure": "One F lies on a 4-fold site of O, with 4 Sc at 2.14 to 2.59 Å and 4 O at 2.67 to 2.78 Å. A 4-fold site of O is empty, 3.56 Å from the F.", "energy_eV": {"HSE06": 348.747}, "of_which_Kumagai_Oba_correction_eV": 0.805, "nearest_atoms": ["F -1.35 1.14 -0.19", "Sc 0.50 0.21 1.36", "Sc 2.65 -2.33 1.26", "Sc -2.23 -0.03 -1.76", "Sc 0.61 -2.46 -1.35", "Sc 2.74 0.02 -1.00", "Sc -0.01 2.50 -1.36", "Sc -2.04 2.69 1.33", "O 1.41 1.45 -0.23", "O -0.79 1.18 -2.80", "O -0.75 3.75 0.07", "O 1.77 -3.78 -0.16", "O 3.99 -1.47 -0.25", "O 1.79 -1.06 -2.50", "O -0.85 1.44 2.50", "O -3.12 -1.02 -0.19", "O -0.93 -1.13 1.98"], "next_state_found": {"method": "HSE06", "higher_by_eV": {"HSE06": 0.08}, "net_spin_μB": 0, "structure": "One F lies on a 4-fold site of O, with 4 Sc at 2.14 to 2.57 Å and 3 O at 2.67 to 2.74 Å. A 4-fold site of O is empty, 3.25 Å from the F."}}, {"method": "HSE06", "charge": -4, "stable_for_fermi_levels_eV": null, "net_spin_μB": 1, "structure": "One F lies on a 4-fold site of O, with 4 Sc at 2.15 to 2.51 Å and 4 O at 2.70 to 2.76 Å. A 4-fold site of O is empty, 3.46 Å from the F. Its largest moments, in μB, are 0.20 on Sc.", "energy_eV": {"HSE06": 355.089}, "of_which_Kumagai_Oba_correction_eV": 1.448}, {"method": "HSE06", "charge": -5, "stable_for_fermi_levels_eV": null, "net_spin_μB": 0, "structure": "One F lies on a 4-fold site of O, with 4 Sc at 2.15 to 2.59 Å and 3 O at 2.66 to 2.76 Å. A 4-fold site of O is empty, 3.27 Å from the F.", "energy_eV": {"HSE06": 360.88}, "of_which_Kumagai_Oba_correction_eV": 2.124}, {"method": "HSE06", "charge": -6, "stable_for_fermi_levels_eV": null, "net_spin_μB": 1, "structure": "One F lies 0.32 Å from a 4-fold site of O, with 4 Sc at 2.13 to 2.28 Å and 2 O at 2.58 to 2.68 Å. A 4-fold site of O is empty, 2.94 Å from the F. Its largest moments, in μB, are 0.25 on Sc and 0.12 on Sc.", "energy_eV": {"HSE06": 367.705}, "of_which_Kumagai_Oba_correction_eV": 3.266}], "search": {"charges_tried": [-7, -6, -5, -4, -3, -2, -1, 0, 1, 2, 3], "r2SCAN_relaxations_in_the_small_cell": 686, "r2SCAN_relaxations_in_the_main_cell": 69, "HSE06_relaxations": 33}, "host_crystal": {"lattice": "relaxed in r²SCAN", "primitive_cell_Å": ["4.9176 4.9176 4.9176", "4.9176 -4.9176 -4.9176", "-4.9176 4.9176 -4.9176"], "atoms_Å": ["Sc 0.0000 0.0000 0.0000", "Sc 0.0000 4.9176 0.0000", "Sc 0.0000 0.0000 -4.9176", "Sc 4.9176 0.0000 0.0000", "Sc -2.1054 4.9176 -2.4588", "Sc 7.0231 0.0000 -2.4588", "Sc 2.1054 0.0000 -2.4588", "Sc 2.8122 4.9176 -2.4588", "Sc 2.4588 2.8122 0.0000", "Sc 2.4588 2.1054 -4.9176", "Sc 7.3764 2.1054 0.0000", "Sc -2.4588 2.8122 -4.9176", "Sc 0.0000 2.4588 -7.0231", "Sc 4.9176 2.4588 2.1054", "Sc 4.9176 2.4588 -2.8122", "Sc 0.0000 2.4588 -2.1054", "O 0.9392 1.3915 -3.6275", "O 3.9784 3.5261 -1.2901", "O -0.9392 3.5261 -3.6275", "O 5.8568 1.3915 -1.2901", "O 0.9392 8.4438 -1.2901", "O 3.9784 -3.5261 -3.6275", "O -0.9392 6.3091 -1.2901", "O 5.8568 -1.3915 -3.6275", "O 1.2901 5.8568 -3.5261", "O 3.6275 -0.9392 -1.3915", "O 1.2901 3.9784 -1.3915", "O 3.6275 0.9392 -3.5261", "O 3.6275 5.8568 3.5261", "O 1.2901 -0.9392 -8.4438", "O 3.6275 3.9784 1.3915", "O 1.2901 0.9392 -6.3091", "O 1.3915 6.2077 0.9392", "O 3.5261 -1.2901 -5.8568", "O 3.5261 6.2077 -0.9392", "O 1.3915 -1.2901 -3.9784", "O 3.5261 3.6275 -3.9784", "O 1.3915 1.2901 -0.9392", "O 1.3915 3.6275 -5.8568", "O 3.5261 1.2901 0.9392"], "static_permittivity_in_r2SCAN_xx_yy_zz": [15.6, 15.6, 15.6], "supercells": {"small": {"atoms": 80, "nearest_image_Å": 9.8}, "main": {"atoms": 160, "nearest_image_Å": 13.9, "matrix": [[1, 2, 1], [-2, -1, -1], [-1, 0, 1]], "k_point": [-0.02, -0.23, 0.5]}, "large": {"atoms": 320, "nearest_image_Å": 17}}}, "notes_on_the_results": {"notes_with_values_in_HSE06_unless_they_name_another_method": ["In HSE06 the host traps a hole by itself, 0.19 eV from the band's edge, so a further one that a defect holds no more than 0.05 eV deeper isn't counted."]}, "run_times": ["search of many r²SCAN relaxations, four at a time, in the small cell, 16 runs (79 to 80 atoms): 850 to 2,282 s each on 16 vCPUs (AMD EPYC).", "r²SCAN relaxation, in the main cell, 78 runs: 52 to 734 s each on 8 vCPUs (AMD EPYC, Intel Xeon).", "HSE06 band edges, in the primitive cell (40 atoms): 11 s on 32 vCPUs (AMD EPYC).", "r²SCAN band edges, in the primitive cell, 2 runs (40 atoms): 11 to 17 s each on 32 vCPUs (AMD EPYC).", "HSE06 relaxation, in the main cell, 34 runs: 6 to 35 s each on one H100.", "r²SCAN relaxation, in the large cell, 7 runs: 5 to 11 s each on one H100.", "PBE0 relaxation, in the main cell, 7 runs: 6 to 10 s each on one H100.", "PBE0 band edges, in the primitive cell (40 atoms): 13 s on 32 vCPUs (AMD EPYC)."]}